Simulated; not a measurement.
{"formula": "Sc2Zn2Al", "space_group": "Immm", "property": "electric field gradients and quadrupole couplings", "method": {"name": "r²SCAN", "program": "dft", "known_error": "In our tests on 74 crystals, none a known magnet or with a U, 83 quadrupole couplings lay typically 10% from the measured ones, but small ones can be far off, and in four salts with nearly degenerate d orbitals Fe's Mössbauer splittings were mostly 1.6 to 3 times too large."}, "notes": ["The gradients are for atoms at rest. Vzz is the tensor's principal value of largest size. A coupling is the size of eQVzz/h, for the isotope's tabulated quadrupole moment Q (Stone, IAEA, INDC(NDS)-0833, 2021).", "The gradients are those of the magnetic state, whose order, uneven filling of the orbitals or slight distortion can give a site a gradient or an asymmetry that the structure's symmetry forbids. Where it makes a site's atoms differ, the largest is given. An NQR line leaves out the hyperfine field of that order, which would split it."], "caution": "Some of these results are doubtful; see the notes after them.", "values": {"sites": {"Sc": {"Vzz_1e21_V_per_m2": -0.45, "asymmetry": 0.5, "isotope": "45Sc", "quadrupole_coupling_size_MHz": 2.41, "highest_NQR_line_MHz": 0.503}, "Zn": {"Vzz_1e21_V_per_m2": 1.85, "asymmetry": 0.22, "isotope": "67Zn", "quadrupole_coupling_size_MHz": 5.45, "highest_NQR_line_MHz": 1.62}, "Al": {"Vzz_1e21_V_per_m2": 0.84, "asymmetry": 0.0, "Vzz_axis": "along c", "isotope": "27Al", "quadrupole_coupling_size_MHz": 2.98, "highest_NQR_line_MHz": 0.894}}}, "structure": {"cell": {"a": 4.103, "b": 5.345, "c": 8.444}, "sites": [["Sc", "4i", 0, 0, 0.2973], ["Zn", "4g", 0, 0.2728, 0], ["Al", "2b", 0, 0.5, 0.5]], "relaxed_in": "r²SCAN", "starting_structure": "a calculated one from the Alexandria database"}, "ground_state": {"method": "r²SCAN", "program": "dft", "energy_above_hull_meV_per_atom": 82, "magnetic_order": "ferromagnetic", "kind_of_order_is_decided_in_this_method": false}, "notes_on_the_results": {"notes": ["By Löwdin's projections, Al's p orbital along the axis of Vzz holds 1.12 electrons, and the two across it 1.12 each on average. These counts move charge from anions to cations, so they compare only between sites with like neighbours, and to about 0.03 electron. In our tests an imbalance of under 0.2 electron followed the gradient poorly.", "At Sc and Zn, a coarser mesh of k-points may change the gradient by up to a quarter, or by 0.04 × 10²¹ V/m² where it is small.", "The remaining notes are on the crystal's structure and ground state.", "The magnetic order is undecided, since the lowest states are too close to rank with confidence. DFT often gives a metal weak moments that the real one lacks, so this one's may not be real."]}, "run_times": {"this_property": ["r²SCAN single point with electric field gradients, 2 runs (5 atoms, spin-polarised): 35 s (1,920 k-points) and 73 s (4,320 k-points) on 16 vCPUs (Intel Xeon).", "r²SCAN single point (5 atoms, 960 k-points, spin-polarised): 80 s on 4 vCPUs (Intel Xeon).", "Together these used 34 vCPU-minutes."]}}